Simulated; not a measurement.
{"material": "amorphous SiO₂/largely crystalline HfO₂ with an oxide layer of 50% Nb and 50% W", "family": "dipole layers between amorphous silica and largely crystalline hafnia", "design": {"dopant": "W", "codopant": "Nb", "share": 50}, "added_cations_1e14_per_cm2": {"Nb": 3.63, "W": 3.63}, "method": "Learned potentials made this structure. NEP89 quenched the two films, and PET-MAD relaxed them, and then, with every mass set to 25 u, melted the middle of the stack at 5000 K, held it at 3200 K for 4.5 ps, cooled it to 1400 K in 9 ps and then to 100 K, and relaxed it. r²SCAN at 500 eV (PAW, Γ point, dipole correction) then relaxed it for up to 12 steps, towards 0.12 eV/Å. Atoms tagged 0 stayed where the potentials put them, and those tagged 2 moved as one body. The undoped stacks' and crystalline oxides' values were calculated beforehand in the DFT code, with the same PAW files. A threshold shift is the vacuum step of a blank, which is the same stack with a layer of HfO₂, less this stack's.", "check_against_measurements": "This method missed its check: for six elements, differences between mean shifts were 0.32 V off, where 0.25 was allowed and predicting no change gives 0.44. That supports a large change's direction, and not its size. The other quantities are unchecked. No measured shift was compared for Nb. No measured shift was compared for W.", "limits": "There is no silicon channel, gate metal or fixed charge, and the layer was put at the interface by hand. The potentials have no explicit long-range electrostatics. PET-MAD's energies favour large dipoles more than r²SCAN's do, so it probably exaggerates differences between layers. The slab's free faces can set its gap. The melt's height is fixed by an assumed volume for each oxide, which the added thickness mostly repeats.", "note": "This is one small glass. Its step scatters from glass to glass by 0.6 to 1.2 V, depending on the layer, so only the mean of many is a prediction. A state's shares are as the DFT code divides it among the atoms, and another division would give other shares.", "zero_of_the_shifts": "The blank only adds HfO₂ to HfO₂, which should shift nothing, yet its vacuum step lies 0.26 ± 0.05 V from that of the stack with no layer, for an unknown cause. So the zero of these shifts is unsure by about that much, and those from the blank were mostly more negative than the measured ones. This layer's mean shift is negative from the blank and positive from the stack with no layer, so the calculation doesn't show which way it moves a threshold.", "threshold_shift_of_all_cells_V": {"mean": -0.251, "standard_error": 0.067, "cells": 125, "mean_from_the_stack_with_no_layer": 0.015}, "r2SCAN": {"vacuum_step_hafnia_less_silica_eV": -1.726, "slab_gap_eV": 3.578, "highest_filled_state_shares": {"O": 0.96, "Si": 0.0, "Hf": 0.03, "Nb": 0.0, "W": 0.01}, "lowest_empty_state_shares": {"O": 0.36, "Si": 0.0, "Hf": 0.05, "Nb": 0.19, "W": 0.4}, "threshold_shift_V": 0.699, "largest_force_left_eV_per_angstrom": 0.108, "dopants": {"Nb": {"effective_coordination_number": 5.38, "oxygen_bond_angstrom": 1.96, "share_of_its_oxygens_on_Si": 0.35, "share_of_its_oxygens_on_Hf": 0.52}, "W": {"effective_coordination_number": 4.25, "oxygen_bond_angstrom": 1.813, "share_of_its_oxygens_on_Si": 0.12, "share_of_its_oxygens_on_Hf": 0.53}}, "Si_O_Si_bridges": 43, "oxygens_on_one_Si": 10, "O_O_bonds": 0}, "structure_from_the_learned_potentials": {"cell_angstrom": [10.5, 10.5, 30.0], "elements": "O Si O Si O O O O O O Si O Si O O O O Si O Si O O O Si O O Si O O O O Si Si Si O O Si O Si O O O O O O O Si Si Si O Si O Si Si O Si O O O O Si O Si Si O O O O O O Si O O Hf O O O O O O O Hf O O Hf O O Hf Hf Hf Hf O O O O O Hf O O O O O Hf O Hf Hf Hf O Hf O Hf Hf O O O Hf O Hf Hf O O O O Hf O O O O O O Hf O O Hf O O Hf O O Hf Hf O O O O O O O O Nb O W O O W Nb O Nb O O O O O W O W Nb O O O O O O O", "tags": "100011000101101101011011100110011111000111001110001001111000010000000100112112122211122211122211212112212121122112112112212212222112221121122211111111111111111111111111111111", "positions_angstrom": [[0.92, 1.465, 10.598], [8.499, 0.38, 6.372], [6.005, 5.307, 7.964], [9.253, 5.872, 6.907], [6.374, 0.852, 9.754], [6.88, 3.448, 9.871], [2.183, 1.842, 8.152], [8.112, 10.235, 7.815], [0.698, 2.908, 6.232], [6.403, 8.86, 9.037], [9.8, 2.844, 7.079], [8.777, 1.659, 10.975], [1.051, 2.292, 9.234], [5.594, 0.103, 7.345], [2.736, 5.734, 11.306], [2.312, 7.528, 18.868], [1.512, 9.627, 7.821], [6.511, 8.194, 10.49], [10.091, 1.973, 8.416], [9.025, 6.782, 9.824], [4.329, 4.174, 9.695], [7.318, 10.379, 5.36], [4.415, 10.217, 11.207], [2.916, 4.289, 10.515], [6.867, 9.449, 11.517], [7.854, 5.862, 6.074], [1.434, 7.113, 6.058], [9.002, 8.231, 13.302], [2.825, 8.522, 9.788], [1.994, 0.681, 5.792], [9.397, 4.352, 7.445], [8.744, 6.871, 14.142], [10.194, 8.33, 12.183], [1.575, 3.436, 12.832], [7.942, 3.751, 12.138], [7.525, 6.968, 10.422], [5.011, 2.874, 6.157], [5.503, 6.865, 5.856], [4.252, 7.87, 5.864], [5.062, 7.632, 10.875], [0.797, 7.262, 12.734], [9.879, 7.924, 10.627], [9.069, 6.907, 8.17], [4.816, 9.271, 5.148], [9.438, 5.325, 10.425], [4.258, 3.036, 17.497], [7.431, 2.561, 11.138], [2.5, 8.381, 8.213], [2.096, 2.129, 6.548], [8.59, 2.023, 6.349], [3.825, 8.676, 11.056], [5.71, 4.23, 5.576], [5.738, 3.947, 8.84], [9.271, 4.66, 11.901], [1.874, 4.76, 13.726], [5.941, 0.279, 11.242], [0.079, 3.714, 12.104], [1.685, 7.072, 7.677], [0.053, 6.23, 5.939], [9.991, 10.393, 6.066], [1.025, 9.971, 6.291], [6.317, 1.665, 12.013], [6.66, 10.376, 8.527], [6.28, 5.552, 6.363], [3.852, 8.416, 7.331], [5.303, 1.534, 5.275], [3.381, 3.003, 6.123], [5.571, 2.79, 7.701], [1.128, 8.597, 5.463], [0.125, 9.882, 12.205], [5.718, 0.02, 5.722], [2.946, 6.941, 5.372], [2.867, 4.858, 19.296], [8.213, 9.262, 19.435], [6.395, 9.186, 23.032], [8.12, 7.823, 20.968], [1.148, 7.852, 21.0], [6.393, 3.939, 23.033], [8.638, 4.89, 17.458], [8.146, 3.613, 24.844], [8.145, 8.865, 24.844], [4.643, 5.054, 23.326], [4.574, 2.572, 20.576], [9.86, 8.015, 19.124], [9.865, 1.405, 20.738], [9.894, 9.187, 23.028], [1.152, 1.171, 24.791], [8.144, 10.302, 23.318], [2.848, 6.543, 20.639], [1.047, 9.17, 19.413], [8.068, 2.517, 14.952], [9.897, 1.213, 22.837], [4.646, 1.171, 24.791], [2.891, 3.94, 23.034], [6.595, 2.616, 18.888], [2.421, 1.299, 16.186], [4.645, 10.301, 23.319], [4.617, 0.108, 21.185], [1.142, 3.611, 24.851], [1.33, 9.12, 17.116], [8.082, 2.581, 20.961], [6.394, 6.464, 22.842], [2.894, 7.717, 24.423], [7.935, 9.991, 17.429], [2.894, 2.464, 24.418], [6.372, 6.702, 20.646], [9.894, 2.467, 24.419], [10.037, 5.216, 19.462], [6.37, 1.423, 20.73], [1.14, 8.864, 24.845], [1.144, 5.052, 23.326], [9.886, 6.744, 20.765], [1.207, 0.034, 21.119], [2.897, 1.217, 22.831], [9.906, 2.804, 19.285], [4.828, 9.13, 18.918], [4.64, 3.611, 24.847], [8.205, 4.033, 19.475], [2.889, 1.231, 20.747], [9.897, 3.936, 23.032], [8.137, 1.174, 24.788], [1.206, 5.271, 21.181], [1.15, 6.424, 24.795], [1.143, 10.303, 23.318], [8.395, 2.208, 16.896], [2.899, 6.467, 22.839], [2.893, 9.192, 23.036], [9.894, 6.463, 22.841], [8.146, 6.423, 24.797], [9.066, 5.72, 13.07], [4.785, 4.047, 19.259], [6.392, 1.214, 22.832], [4.645, 8.861, 24.844], [6.395, 7.715, 24.423], [1.173, 2.64, 21.04], [8.117, 5.303, 21.132], [9.894, 7.719, 24.421], [4.498, 7.822, 20.468], [2.554, 7.366, 15.021], [6.392, 2.466, 24.416], [8.146, 5.053, 23.324], [4.644, 6.42, 24.801], [1.619, 3.831, 9.587], [6.598, 1.233, 15.501], [6.407, 0.041, 19.276], [4.063, 8.232, 17.249], [4.483, 5.86, 13.684], [3.173, 8.224, 12.443], [6.544, 8.016, 19.007], [1.052, 3.928, 19.586], [2.82, 3.267, 11.793], [5.807, 5.592, 14.842], [9.94, 0.016, 19.285], [9.048, 1.452, 13.633], [2.314, 7.692, 16.828], [6.976, 1.024, 17.32], [8.148, 0.052, 21.146], [2.502, 6.548, 13.11], [4.651, 5.343, 21.111], [6.421, 5.212, 19.224], [1.121, 6.297, 16.9], [6.64, 4.01, 14.696], [7.139, 6.852, 14.557], [10.133, 5.004, 16.525], [2.961, 10.373, 19.053], [3.36, 1.458, 17.579], [10.288, 1.232, 12.183], [0.751, 3.958, 17.511], [9.586, 6.585, 15.47], [1.202, 1.942, 13.335], [2.289, 2.23, 18.962], [5.154, 5.692, 16.421], [9.752, 3.888, 15.179], [4.869, 0.382, 17.414]]}, "structure_after_r2SCAN": {"cell_angstrom": [10.5, 10.5, 30.0], "elements": "O Si O Si O O O O O O Si O Si O O O O Si O Si O O O Si O O Si O O O O Si Si Si O O Si O Si O O O O O O O Si Si Si O Si O Si Si O Si O O O O Si O Si Si O O O O O O Si O O Hf O O O O O O O Hf O O Hf O O Hf Hf Hf Hf O O O O O Hf O O O O O Hf O Hf Hf Hf O Hf O Hf Hf O O O Hf O Hf Hf O O O O Hf O O O O O O Hf O O Hf O O Hf O O Hf Hf O O O O O O O O Nb O W O O W Nb O Nb O O O O O W O W Nb O O O O O O O", "tags": "100011000101101101011011100110011111000111001110001001111000010000000100112112122211122211122211212112212121122112112112212212222112221121122211111111111111111111111111111111", "positions_angstrom": [[0.954, 1.414, 10.552], [8.499, 0.38, 6.372], [6.005, 5.307, 7.964], [9.253, 5.872, 6.907], [6.389, 0.838, 9.78], [6.869, 3.428, 9.872], [2.183, 1.842, 8.152], [8.112, 10.235, 7.815], [0.698, 2.908, 6.232], [6.384, 8.863, 9.03], [9.8, 2.844, 7.079], [8.796, 1.58, 10.849], [1.04, 2.271, 9.212], [5.594, 0.103, 7.345], [2.65, 5.716, 11.142], [2.008, 7.203, 18.54], [1.512, 9.627, 7.821], [6.468, 8.155, 10.464], [10.091, 1.973, 8.416], [8.954, 6.726, 9.8], [4.317, 4.156, 9.657], [7.318, 10.379, 5.36], [4.41, 10.208, 11.214], [2.882, 4.254, 10.428], [6.853, 9.388, 11.507], [7.854, 5.862, 6.074], [1.434, 7.113, 6.058], [8.906, 8.211, 13.255], [2.807, 8.541, 9.776], [1.994, 0.681, 5.792], [9.397, 4.352, 7.445], [8.562, 6.825, 14.015], [10.106, 8.273, 12.142], [1.524, 3.404, 12.739], [7.956, 3.598, 12.13], [7.44, 6.899, 10.367], [5.011, 2.874, 6.157], [5.503, 6.865, 5.856], [4.252, 7.87, 5.864], [5.012, 7.626, 10.858], [0.69, 7.18, 12.642], [9.769, 7.884, 10.596], [9.069, 6.907, 8.17], [4.816, 9.271, 5.148], [9.346, 5.242, 10.341], [3.909, 2.775, 17.028], [7.451, 2.456, 11.057], [2.5, 8.381, 8.213], [2.096, 2.129, 6.548], [8.59, 2.023, 6.349], [3.791, 8.682, 11.048], [5.71, 4.23, 5.576], [5.738, 3.947, 8.84], [9.22, 4.594, 11.829], [1.797, 4.721, 13.633], [5.945, 0.227, 11.262], [0.05, 3.688, 11.997], [1.685, 7.072, 7.677], [0.053, 6.23, 5.939], [9.991, 10.393, 6.066], [1.025, 9.971, 6.291], [6.375, 1.599, 12.037], [6.66, 10.376, 8.527], [6.28, 5.552, 6.363], [3.852, 8.416, 7.331], [5.303, 1.534, 5.275], [3.381, 3.003, 6.123], [5.571, 2.79, 7.701], [1.128, 8.597, 5.463], [0.133, 9.791, 12.141], [5.718, 0.02, 5.722], [2.946, 6.941, 5.372], [2.575, 4.54, 18.867], [7.932, 8.947, 18.995], [6.101, 8.833, 22.578], [7.84, 7.496, 20.532], [0.836, 7.534, 20.618], [6.098, 3.586, 22.579], [8.32, 4.571, 17.04], [7.851, 3.26, 24.39], [7.85, 8.511, 24.39], [4.348, 4.7, 22.872], [4.265, 2.238, 20.092], [9.575, 7.714, 18.698], [9.566, 1.094, 20.297], [9.599, 8.834, 22.574], [0.857, 0.818, 24.337], [7.849, 9.949, 22.864], [2.561, 6.205, 20.233], [0.741, 8.861, 19.014], [7.758, 2.308, 14.537], [9.602, 0.859, 22.383], [4.351, 0.818, 24.337], [2.597, 3.587, 22.58], [6.28, 2.365, 18.439], [2.161, 0.96, 15.716], [4.351, 9.948, 22.865], [4.329, -0.264, 20.669], [0.848, 3.258, 24.397], [1.038, 8.814, 16.785], [7.782, 2.261, 20.51], [6.1, 6.11, 22.388], [2.599, 7.364, 23.969], [7.642, 9.686, 16.957], [2.599, 2.111, 23.964], [6.08, 6.397, 20.214], [9.6, 2.113, 23.965], [9.785, 4.953, 18.955], [6.085, 1.148, 20.286], [0.845, 8.511, 24.391], [0.85, 4.698, 22.872], [9.603, 6.422, 20.322], [0.909, -0.284, 20.684], [2.602, 0.864, 22.377], [9.603, 2.514, 18.868], [4.547, 8.943, 18.696], [4.345, 3.258, 24.393], [7.908, 3.734, 19.006], [2.565, 0.946, 20.29], [9.603, 3.583, 22.578], [7.842, 0.821, 24.334], [0.897, 4.933, 20.738], [0.856, 6.07, 24.341], [0.848, 9.95, 22.864], [8.081, 1.95, 16.467], [2.604, 6.114, 22.385], [2.598, 8.838, 22.582], [9.599, 6.11, 22.387], [7.851, 6.07, 24.343], [8.915, 5.73, 12.895], [4.506, 3.752, 18.792], [6.098, 0.86, 22.378], [4.351, 8.507, 24.39], [6.1, 7.362, 23.969], [0.883, 2.321, 20.609], [7.856, 4.967, 20.676], [9.6, 7.366, 23.966], [4.214, 7.485, 20.119], [2.496, 7.222, 14.783], [6.098, 2.112, 23.962], [7.852, 4.7, 22.87], [4.35, 6.067, 24.347], [1.573, 3.819, 9.525], [6.319, 0.975, 15.03], [6.19, -0.2, 18.832], [3.796, 8.007, 17.05], [4.387, 5.784, 13.405], [3.078, 8.221, 12.393], [6.229, 7.772, 18.648], [0.768, 3.621, 19.135], [2.788, 3.25, 11.716], [5.63, 5.488, 14.632], [9.648, -0.276, 18.844], [8.986, 1.233, 13.47], [2.096, 7.423, 16.548], [6.691, 0.72, 16.852], [7.862, -0.278, 20.713], [2.415, 6.487, 12.92], [4.364, 4.988, 20.669], [6.127, 4.936, 18.789], [0.992, 5.961, 16.528], [6.376, 3.881, 14.431], [6.956, 6.768, 14.393], [9.873, 4.763, 16.191], [2.644, 10.11, 18.627], [3.057, 1.178, 17.128], [10.297, 1.133, 12.101], [0.473, 3.628, 17.098], [9.372, 6.458, 15.344], [1.152, 1.914, 13.253], [1.956, 1.93, 18.508], [4.895, 5.533, 16.184], [9.48, 3.746, 14.795], [4.59, 0.137, 17.031]]}, "run_times": ["melt and quench of 2 cells with the learned potential PET-MAD, 64 runs (174 atoms): 2,181 to 5,642 s each on 4 vCPUs (AMD EPYC, Intel Xeon).", "r²SCAN relaxation, 128 runs (174 atoms): 111 to 949 s each on 16 vCPUs (AMD EPYC, Intel Xeon).", "HSE06 single point, 4 runs (174 atoms): 442 to 530 s each on 16 vCPUs (AMD EPYC)."]}